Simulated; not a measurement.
{"formula": "Dy2OS2", "space_group": "Pnma", "property": "point defect", "of": {"defect": "Mn on Dy's site", "site": ["Dy", "4c", 0.1645, 0.25, 0.7557]}, "method": {"name": "HSE06 supercell at one k-point, with the atoms held where r²SCAN left them after a search in PBEsol, and corrected for its size", "program": "VASP 6.6.1, with our DFT code for the band gap and the permittivities, and pydefect 0.10.1 for the correction", "known_error": "Twelve levels of V to Ni in five semiconductors, none an oxide or halide, lay 0.2 eV too near the valence band on average and up to 0.75."}, "notes": ["Only the nearest neighbours are listed, so longer bonds may be left out.", "The remaining notes are on the crystal's structure and ground state.", "Dy is calculated as trivalent, with its 4f electrons held in the core, so their moment and levels are left out. Its PAW file is pslibrary's, regenerated with an added f projector that was set by agreement with VASP.", "The gap in r²SCAN is usually too narrow, but the 4f levels that are left out, above all Pr's and Tb's, can really lie inside a wide gap, and make the real one narrower still."], "caution": "Some of these results are doubtful; see the notes after them.", "values": {"host_band_gap_eV": 3.13, "stable_charges": null, "transition_levels": [{"charges": "+3/0", "above_valence_band_eV": null, "below_conduction_band_eV": null}, {"charges": "0/-1", "above_valence_band_eV": null, "below_conduction_band_eV": null}]}, "structure": {"cell": {"a": 15.536, "b": 3.796, "c": 6.727}, "sites": [["Dy", "4c", 0.0408, 0.25, 0.2054], ["Dy", "4c", 0.1645, 0.25, 0.7557], ["O", "4c", 0.0307, 0.25, 0.8689], ["S", "4c", 0.3187, 0.25, 0.5454], ["S", "4c", 0.4004, 0.25, 0.0133]], "relaxed_in": "r²SCAN", "starting_structure": "a measured one from the Crystallography Open Database"}, "ground_state": {"method": "r²SCAN", "program": "our DFT code", "energy_above_hull_meV_per_atom": 12, "magnetic_order_without_4f_moments": "none"}, "notes_on_the_results": {"notes": ["Charges from +5 to −2 were calculated, in a supercell of 80 atoms whose images lie 10.1 Å apart. There, at one mean-value k-point, away from Γ, VASP relaxed 46 defect structures with PBEsol, and then, with r²SCAN, the best at each charge that the defect held. A relaxation stops, often at its first step in the second functional, once it is predicted to gain under 4 meV more in the first or 8 meV in the second, and that gain is counted. One that runs out of steps may have up to 50 meV left. The size correction (after Kumagai and Oba) uses a static permittivity of 15.3 to 18.1 by axis. Of two sites it is on the one that is lowest at a charge of +4, by 2.44 eV in PBEsol. Its other charges were started only there, and on another site its levels may differ.", "VASP then ran HSE06 on eight of the defect's structures and on the perfect cell, with the atoms held. Those are the states that were stable in r²SCAN or might become so, with any other spin that lay lowest in PBEsol but that neither of the two could hold, and the hybrid hasn't tested any other charge. The valence-band top is the perfect cell's highest level, moved by r²SCAN's step from its k-point to the true top, and the gap of 3.1 eV is HSE06's by our DFT code. The 4f electrons of Dy are held in the core, so any band edge, level or trapping that they would bring is left out.", "As the Fermi level rises through the gap, the defect's charge seems to go from +3 to 0, then −1. (+3/0) isn't settled: at a charge of +2, a further electron may well be held like the one before it, but this method can't show by how much. Whatever that state's energy, the charges +3 and +1 cross 0.47 eV above the valence-band top and 2.66 eV below the conduction-band bottom. The charge of 0 may not be stable at all, since the state at a charge of +2 may lie lower. (0/−1) isn't settled, and came out 0.91 eV above the valence-band top and 2.22 eV below the conduction-band bottom.", "Counting from the valence-band top, the study from r²SCAN's energies, in the same gap, has (+3/+1) unsettled at 0.40 eV; (+1/0) at 0.94 eV; (0/−1) at 1.24 eV.", "At a charge of +3, with three unpaired electrons and 89% of the atoms' spin on one Mn, it has 1 O at 1.86 Å and 5 S at 2.36 to 2.52 Å, where Dy had 1 O at 2.21 Å and 5 S at 2.70 to 2.78 Å, and lies 0.3 Å off the site, and one S atom has moved 1.0 Å off its site, and two S have formed a bond of 2.10 Å. At a charge of 0, with four unpaired electrons and 91% of the atoms' spin on one Mn, it has 1 O at 2.09 Å and 5 S at 2.42 to 2.96 Å, where Dy had 1 O at 2.21 Å and 5 S at 2.70 to 2.78 Å. At a charge of −1, with five unpaired electrons and 96% of the atoms' spin on one Mn, it has 1 O at 2.12 Å and 5 S at 2.60 to 2.78 Å, where Dy had 1 O at 2.21 Å and 5 S at 2.70 to 2.78 Å.", "In HSE06 some of the charge is in a band at a charge of +4 and −2, so those are left out.", "At a charge of +5 and +2 at least one starting structure didn't settle, or rearranged the whole cell, and is left out. Where Mn has a partly filled d or f shell, its levels are less sure, since its structures and spins come from semilocal functionals, and a hybrid too can misplace such a shell.", "These further numbers aren't settled. Another state at a charge of +2 isn't counted, since some of the charge is in a band. If it is counted, then by HSE06's own states, at +4, +3, +2, +1, 0, −1 and −2, the metastable (+3/+2) lies 1.04 eV above the valence-band top. The energy of so spread a hole depends on the cell. At its one k-point, the perfect crystal's highest filled level lies 0.13 eV below the valence-band top, and the hole gains up to 0.08 eV by exchange with itself.", "HSE06 often makes so wide a gap too narrow, by a few tenths of an eV or, in the widest, by over 2 eV, so levels may lie further from one edge or both than is given, and one just inside the true gap may be missed.", "Another form of this crystal is 3 meV per atom lower, so this one may be unstable to a distortion that this supercell can't hold."]}, "run_times": {"this_property": ["Our DFT code, r²SCAN single point (20 atoms, 24 k-points): 19 s on 4 vCPUs (Intel Xeon).", "Our DFT code, HSE06 single point (20 atoms, 24 k-points): 2.0 min on 16 vCPUs (AMD EPYC).", "Our DFT code, r²SCAN single point with band energies (20 atoms, 64 k-points, bands at 4 k-points): 28 s on 4 vCPUs (Intel Xeon).", "Our DFT code, r²SCAN DFPT Γ-point phonons, permittivity and Born charges with their ground state (20 atoms, 40 k-points, 384-point k-mesh for the field's response in a reduced basis): 12 min on 16 vCPUs (AMD EPYC).", "pydefect, finite-size charge corrections, 54 runs: 1 to 4 s each on 4 vCPUs, summing to 2.3 min.", "Its runs, timed or not, include those on the perfect crystal, and the semilocal search for the defect's structures."]}}